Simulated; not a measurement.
{"film": "amorphous In–Ga–Zn oxide (In:Ga:Zn = 1:3:6)", "defect": "one added H", "method": "Plane-wave PAW DFT in VASP 6.6.1, with the potentials In_d, Ga_d_GW, Zn, O and H, at 450 eV, in a periodic amorphous cell of about 72 metal atoms, made self-consistent at the one k-point (¼, ¼, ¼). Each run begins with a rough one in PBEsol, which in a charged cell gives a BRMIX warning, as it starts from neutral atoms. Every run is a single point at a structure that r²SCAN relaxed in our DFT code, in a cell that a learned potential had quenched. A defect's structure is a minimum from a search about one site. It needn't be the lowest there, nor its charge the stable one. The cell has one defect for about 100 O, and a uniform background cancels any charge. Its O are matched to the perfect film's by the least movement, which also names any vacant site, and a distance from the defect is from the nearest of that site and its H. r²SCAN and LAK are meta-GGAs, and HSE06 is a screened hybrid. A hyperfine coupling, as ESR or ENDOR sees it, is between the cell's one unpaired electron and a nucleus, with the atoms at rest, scalar relativity and no spin–orbit coupling. It has an isotropic (Fermi contact) part and a dipolar one, and its principal values include both. The core's polarisation is included for O, and left out for the metals. The nuclear g-factors are 5.586 for ¹H, −0.758 for ¹⁷O, 1.231 for ¹¹⁵In, 1.344 for ⁶⁹Ga and 0.350 for ⁶⁷Zn, from PySCF's table. An atom's spin is that within its own sphere, so the atoms' spins add up to less than one, and H's small sphere holds only about 37% of a neutral H atom's. The spread is the share of the atoms over which the spin lies, by the participation ratio of their spins' sizes. The pattern's standard deviation is that in field of all the ESR lines together, resolved splittings included, from the couplings of all the cell's In, Ga and H, taken as those isotopes, over all directions, at a g of 2 and in a much greater field. It isn't one line's width, and where one nucleus gives most of it, ESR may see separate lines. In, Ga and Zn count as bonded to O within 2.65, 2.35 and 2.5 Å, and to H within 2.45, 2.2 and 2.25, and H to O within 1.3.", "film's_making": "The film is modelled by 8 cubic, periodic and stoichiometric cells of 154 atoms, with no surface and no hydrogen of their own. A learned potential cooled each from a melt, at 10 K/ps from 1,900 to 700 K, at no pressure. r²SCAN relaxed the cells to zero pressure, though a cube keeps a shear stress of about 1 GPa, and aged them: it put a vacancy (neutral, and +2) or a proton at each O, or a hydride beside each metal atom, relaxed, undid that and relaxed again, and kept any form that was over 0.04 eV lower with no O–O or metal–metal bond. A wider search can still find lower ones. A sputtered or ALD film isn't made so, and its structure may differ.", "known_errors": "Such a form is almost never the stable one, and many sites have none. Of about 2,100, 99% lay over the mean of the two neighbouring charges in HSE06, and a neutral H atom by 1.7 to 3.2 eV. In eight small radicals in r²SCAN, each element's largest principal values were on average within 3% of those of PySCF with all electrons. In another, whose spin lies in a p orbital of O, r²SCAN's isotropic part there was 50% too large, and HSE06's 4%. At a Zn with spin in its d shell, the core's term that is left out can exceed the isotropic coupling. In six defects' cells in r²SCAN, four k-points moved the largest isotropic coupling by at most 3%, though in three the gap closed, so a larger cell, which wasn't tried, might not hold the electron so. LAK's and HSE06's values are at r²SCAN's structure, and would differ at their own. No second code has repeated a film.", "lab_check": "Against the largest principal values at ten nuclei, of interstitial Zn in ZnSe, H in CaF₂, muonium in MgO and the radicals ZnH, GaO and InO, HSE06's median miss was 5%, with eight within 30%, which passes our bars of 15% and three quarters. r²SCAN's was 5%, and LAK's 6%. But the only Ga and In among them, in GaO and InO, were 46 and 68% too small in HSE06, 30 and 44% in r²SCAN, and 10 and 12% in LAK. We found no measured coupling of a vacancy, or in a film.", "series": "Hyperfine couplings: added H atoms in amorphous In–Ga–Zn oxide (In:Ga:Zn = 1:3:6)", "cell": {"name": "cell 1, site 88", "atoms_with_no_defect": "In7 Ga21 Zn42 O84", "side_Å": 12.53, "film's_density_g/cm³": 5.44}, "charge": "0", "hydrogen_is": "H on metal", "about_this_form": ["This form is a minimum in r²SCAN, but not in HSE06. Relaxing it in HSE06 in our DFT code led to another structure, with a move of 0.5 Å and a formation energy about 0.1 eV lower. All values here, HSE06's included, are at r²SCAN's structure."], "electrons": "one fewer than O²⁻, OH⁻, H⁻ and H₂ need, as with a neutral H atom or a hole on O", "energy_over_the_mean_of_the_two_neighbouring_charges'_forms_(at_−1,_the_one_that_was_searched_as_H⁻_on_metal)_in_HSE06_in_dft,_which_is_positive_if_this_form_is_never_the_stable_one_eV": 2.22, "spin's_spread": {"r²SCAN": 0.065, "LAK": 0.067, "HSE06": 0.05}, "atom_with_the_most_spin_in_its_sphere": {"r²SCAN": "H 154", "LAK": "H 154", "HSE06": "H 154"}, "nuclei,_which_are_any_H_and_the_atoms_with_the_most_spin_or_contact_density": [{"nucleus": "¹H of atom 154", "neighbours_(and_how_many_O_each_metal_has)": "Zn at 1.74 Å (3 O), Zn at 1.75 Å (3 O); nearest O at 2.42 and 2.45 Å", "spin_in_s,_p_and_d": {"r²SCAN": "0.166 0.001 0.000", "LAK": "0.163 0.000 0.000", "HSE06": "0.210 0.000 0.000"}, "isotropic_coupling_MHz": {"r²SCAN": 645, "LAK": 627, "HSE06": 800}, "principal_values_MHz": {"r²SCAN": [643, 644, 649], "LAK": [625, 626, 630], "HSE06": [797, 799, 804]}}, {"nucleus": "¹⁷O of atom 91", "neighbours_(and_how_many_O_each_metal_has)": "Ga at 1.84 Å (4 O), Zn at 1.88 Å (3 O), Zn at 1.97 Å (5 O)", "from_the_defect_Å": 2.45, "in_the_perfect_film": "Ga at 1.83 Å (4 O), Zn at 1.86 Å (3 O), Zn at 1.97 Å (5 O)", "moved_from_there_Å": 0.06, "spin_in_s,_p_and_d": {"r²SCAN": "0.003 0.105 0.000", "LAK": "0.003 0.108 0.000", "HSE06": "0.004 0.115 0.000"}, "isotropic_coupling_MHz": {"r²SCAN": -23.2, "HSE06": -21.2}, "principal_values_MHz": {"r²SCAN": [-2.8, -3.2, -63.7], "LAK": [-8.2, -8.6, -67.1], "HSE06": [1.0, 1.4, -66.0]}}, {"nucleus": "¹⁷O of atom 117", "neighbours_(and_how_many_O_each_metal_has)": "Zn at 1.93 Å (3 O), Zn at 1.95 Å (4 O), Zn at 2.00 Å (4 O), Zn at 2.00 Å (5 O)", "from_the_defect_Å": 2.51, "in_the_perfect_film": "Zn at 1.91 Å (3 O), Zn at 1.96 Å (4 O), Zn at 1.99 Å (5 O), Zn at 1.99 Å (4 O)", "moved_from_there_Å": 0.09, "spin_in_s,_p_and_d": {"r²SCAN": "0.003 0.091 0.000", "LAK": "0.003 0.095 0.000", "HSE06": "0.004 0.095 0.000"}, "isotropic_coupling_MHz": {"r²SCAN": -25.6, "HSE06": -23.7}, "principal_values_MHz": {"r²SCAN": [-7.9, -8.1, -60.8], "LAK": [-12.2, -12.3, -63.8], "HSE06": [-5.3, -5.5, -60.2]}}, {"nucleus": "⁶⁷Zn of atom 65", "neighbours": "O at 1.88, 1.93 and 2.04 Å; H at 1.74 Å; nearest metal Zn at 2.96 Å", "from_the_defect_Å": 1.74, "in_the_perfect_film": "O at 1.86, 1.91 and 2.01 Å; nearest metal Zn at 2.91 Å", "moved_from_there_Å": 0.31, "spin_in_s,_p_and_d": {"r²SCAN": "-0.013 0.009 0.075", "LAK": "-0.014 0.007 0.078", "HSE06": "-0.016 0.010 0.071"}, "isotropic_coupling_MHz": {"r²SCAN": -60.3, "LAK": -59.3, "HSE06": -74.7}, "principal_values_MHz": {"r²SCAN": [-49.6, -53.6, -77.8], "LAK": [-48.8, -51.8, -77.4], "HSE06": [-62.1, -69.8, -92.2]}}, {"nucleus": "⁶⁷Zn of atom 46", "neighbours": "O at 1.94, 1.95 and 1.96 Å; H at 1.75 Å; nearest metal Ga at 2.88 Å", "from_the_defect_Å": 1.75, "in_the_perfect_film": "O at 1.93, 1.94, 1.97 and 2.24 Å; nearest metal Ga at 2.79 Å", "moved_from_there_Å": 0.14, "spin_in_s,_p_and_d": {"r²SCAN": "-0.006 0.015 0.044", "LAK": "-0.006 0.014 0.046", "HSE06": "-0.005 0.018 0.041"}, "isotropic_coupling_MHz": {"LAK": -26.5, "HSE06": -28.4}, "principal_values_MHz": {"r²SCAN": [-12.3, -34.9, -36.5], "LAK": [-10.7, -33.4, -35.4], "HSE06": [-11.7, -36.5, -37.2]}}, {"nucleus": "⁶⁹Ga of atom 26", "neighbours": "O at 1.81, 1.84, 1.87 and 1.88 Å; nearest metal Zn at 2.89 Å", "from_the_defect_Å": 2.83, "in_the_perfect_film": "O at 1.82, 1.83, 1.89 and 1.89 Å; nearest metal Zn at 2.89 Å", "moved_from_there_Å": 0.08, "spin_in_s,_p_and_d": {"r²SCAN": "-0.002 -0.003 0.001", "LAK": "-0.002 -0.003 0.001", "HSE06": "-0.002 -0.003 0.001"}, "isotropic_coupling_MHz": {"r²SCAN": -31.5, "LAK": -38.9, "HSE06": -32.1}, "principal_values_MHz": {"r²SCAN": [-31.0, -31.5, -32.2], "LAK": [-38.3, -39.0, -39.4], "HSE06": [-31.6, -32.0, -32.6]}}, {"nucleus": "⁶⁷Zn of atom 48", "neighbours": "O at 1.87, 2.00, 2.12, 2.18 and 2.33 Å; nearest metal Zn at 2.88 Å", "from_the_defect_Å": 2.84, "in_the_perfect_film": "O at 1.87, 1.99, 2.16, 2.21 and 2.23 Å; nearest metal Zn at 2.86 Å", "moved_from_there_Å": 0.07, "spin_in_s,_p_and_d": {"r²SCAN": "-0.001 -0.001 0.003", "LAK": "-0.002 -0.002 0.003", "HSE06": "-0.001 -0.001 0.000"}, "isotropic_coupling_MHz": {"r²SCAN": -5.6, "LAK": -6.8, "HSE06": -4.8}, "principal_values_MHz": {"r²SCAN": [-4.9, -5.7, -6.2], "LAK": [-5.9, -6.9, -7.4], "HSE06": [-4.7, -4.8, -5.1]}}], "ESR_pattern's_standard_deviation_mT": {"whole": {"r²SCAN": 11.7, "LAK": 11.4, "HSE06": 14.4}, "without_the_nucleus_that_adds_most": {"r²SCAN": 1.7, "LAK": 2.0, "HSE06": 1.6}}, "run_times": ["r²SCAN single point with spin, and hyperfine couplings, in VASP (155 atoms): 1,352 s on 16 vCPUs (Intel Xeon).", "LAK single point with spin, and hyperfine couplings, in VASP (155 atoms): 2,100 s on 16 vCPUs (AMD EPYC).", "HSE06 single point with spin, and hyperfine couplings, in VASP (155 atoms): 4,253 s on 32 vCPUs (AMD EPYC)."]}